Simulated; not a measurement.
{"formula": "LaRhPtGa2", "space_group": "P4/nmm", "property": "electric field gradients and quadrupole couplings", "method": {"name": "r²SCAN", "program": "dft", "known_error": "These runs use's own PAW data, which differ from the ground state's."}, "notes": ["The gradients are for atoms at rest. Vzz is the tensor's principal value of largest size. A coupling is the size of eQVzz/h, for the isotope's tabulated quadrupole moment Q (Stone, IAEA, INDC(NDS)-0833, 2021). A site's number counts its element's sites in the structure's order.", "Spin–orbit coupling is left out, which can move the gradients at and beside Pt. In our tests it moved some heavy elements' by next to nothing, and Bi's in Bi₂Se₃ by over half.", "We haven't compared a gradient at Pt with measurement, so the known error doesn't cover it."], "caution": "Some of these results are doubtful; see the notes after them.", "values": {"sites": {"La": {"Vzz_1e21_V_per_m2": 1.15, "asymmetry": 0.0, "isotope": "139La", "quadrupole_coupling_size_MHz": 5.74, "highest_NQR_line_MHz": 1.23}, "Rh": {"Vzz_1e21_V_per_m2": 9.01, "asymmetry": 0.0}, "Pt": {"Vzz_1e21_V_per_m2": -5.35, "asymmetry": 0.0, "Vzz_axis": "along c (towards a neighbouring Ga)"}, "Ga1": {"Vzz_1e21_V_per_m2": -1.17, "asymmetry": 0.0, "isotope": "69Ga", "quadrupole_coupling_size_MHz": 4.82, "highest_NQR_line_MHz": 2.41}, "Ga2": {"Vzz_1e21_V_per_m2": -3.77, "asymmetry": 0.0, "isotope": "69Ga", "quadrupole_coupling_size_MHz": 15.6, "highest_NQR_line_MHz": 7.79}}}, "structure": {"origin_choice": 2, "cell": {"a": 4.368, "c": 10.03}, "sites": [["La", "2c", 0.25, 0.25, 0.2421], ["Rh", "2a", 0.75, 0.25, 0], ["Pt", "2c", 0.25, 0.25, 0.6316], ["Ga", "2b", 0.75, 0.25, 0.5], ["Ga", "2c", 0.25, 0.25, 0.8817]], "relaxed_in": "r²SCAN", "starting_structure": "a calculated one from the Open Quantum Materials Database"}, "ground_state": {"method": "r²SCAN", "program": "dft", "energy_above_hull_meV_per_atom": 0, "magnetic_order": "none"}, "notes_on_the_results": {"notes": ["At Pt, a coarser mesh of k-points changes the gradient by 8%.", "By Löwdin's projections in the DFT code, Pt's d orbitals hold 8.99 electrons, and dxy + dx²−y² − (dxz + dyz)/2 − dz² is −0.02, with z along the axis of Vzz. These counts move charge from anions to cations, so they compare only between sites with like neighbours, and to about 0.03 electron. A positive imbalance makes Vzz more positive, but uneven p orbitals, which aren't counted, often outweigh it.", "The gradient at Pt is what is left of large parts that cancel.", "At La, Rh, Ga1 and Ga2, a coarser mesh of k-points may change the gradient by up to a quarter, or by 0.04 × 10²¹ V/m² where it is small."]}, "run_times": {"this_property": ["r²SCAN single point with electric field gradients (10 atoms, 2,028 k-points): 63 s on 4 vCPUs (Intel Xeon).", "r²SCAN single point with electric field gradients on a coarser k-mesh as a check (10 atoms, 968 k-points): 25 s on 4 vCPUs (Intel Xeon).", "r²SCAN single point (10 atoms, 486 k-points): 32 s on 4 vCPUs (AMD EPYC).", "Together these used 8.0 vCPU-minutes."]}}